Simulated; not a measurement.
{"formula": "Pb(OH)Br", "space_group": "Pnma", "property": "quasiparticle band gap", "method": {"name": "G₀W₀ from r²SCAN, without phonons or spin–orbit coupling, but for the values that name the coupling", "program": "dft", "known_error": "In our tests on nine simple compounds of Tl, Pb or Bi, G₀W₀ from r²SCAN was 0.3 eV too wide on average with spin–orbit coupling."}, "notes": ["For the gap with spin–orbit coupling, each band edge is moved as the coupling moves it in r²SCAN.", "Excitons absorb light below this gap: by some tens of meV in a covalent semiconductor, by up to several tenths of an eV in an oxide, and by 1 to 4 eV where molecular ions or separate groups, such as NO₂⁻ or VO₄³⁻, hold them.", "The DFT code gives the quasiparticle levels, and our own scripts extrapolate them in plane waves and k-points and interpolate them onto a denser mesh of k-points.", "Coordinates of k are in the reciprocal axes of the conventional cell."], "caution": "Some of these results are doubtful; see the notes after them.", "structure": {"cell": {"a": 7.447, "b": 4.11, "c": 10.078}, "sites": [["Pb", "4c", 0.1954, 0.25, 0.0822], ["O", "4c", 0.3794, 0.25, 0.4612], ["H", "4c", 0.3018, 0.25, 0.3842], ["Br", "4c", 0.4418, 0.25, 0.8187]], "relaxed_in": "r²SCAN", "starting_structure": "a calculated one from the Materials Project"}, "values": {"band_gap_eV": 4.88, "gap_type": "indirect, but nearly direct", "valence_top_at": "Γ", "conduction_bottom_at": "near k = (0.33, 0, 0)", "least_direct_gap_eV": 4.92, "least_direct_gap_at": "near k = (0.25, 0, 0)", "numerical_error_eV": 0.08, "quasiparticle_weight_at_valence_top": 0.78, "quasiparticle_weight_at_conduction_bottom": 0.82, "gap_between_the_same_states_in_r²SCAN_eV": 3.62, "gap_between_the_same_states_with_bare_exchange_eV": 10.3, "band_gap_with_spin_orbit_eV": 4.52, "least_direct_gap_with_spin_orbit_eV": 4.54}, "ground_state": {"method": "r²SCAN", "program": "dft", "energy_above_hull_meV_per_atom": 0, "band_gap_eV": 3.61, "band_gap_with_spin_orbit_eV": 3.25, "magnetic_order": "none"}, "notes_on_the_results": {"notes": ["At their nearest, the two edges' k-points lie 0.28 Å⁻¹ apart.", "Other k-points, in another valley or along a flat band, lie so near an edge in energy that whether the gap is direct is too close to tell. Taken at face value, the valence band is 0.04 eV lower at a point near k = (0, 0.33, 0) than at Γ.", "On 20 k-points, with the screening and the empty bands cut off at 100 eV, G₀W₀'s gap is an unconverged 4.55 eV. Extrapolating the mesh, from 8 and 20 points, changes that by 0.00 eV. Extrapolating the basis, by runs with harder PAW files and cutoffs of up to 260 eV on a coarser mesh, and by a remainder that is fitted to higher cutoffs in small cells, changes it by +0.33 eV. An edge lies between the mesh's points, where the correction is interpolated. The numerical error is about ±0.08 eV, mostly from the basis."]}, "run_times": {"this_property": ["G₀W₀@r²SCAN quasiparticle energies with their ground state, 4 runs (16 atoms): from 8 s (2 k-points, 756 bands, 100 eV screening cutoff) to 38 s (2 k-points, 1,577 bands, 165 eV screening cutoff) on 4 vCPUs (AMD EPYC), summing to 89 s.", "G₀W₀@r²SCAN quasiparticle energies with their ground state, 2 runs (16 atoms): 14 s (20 k-points, 756 bands, 100 eV screening cutoff) and 48 s (2 k-points, 3,029 bands, 260 eV screening cutoff) on 16 vCPUs (AMD EPYC).", "r²SCAN single point with band energies, 2 runs (16 atoms, 36 k-points): 5 s (bands at 4 k-points) and 10 s (bands at 8 k-points) on 4 vCPUs.", "r²SCAN+SOC single point with band energies (16 atoms, 36 k-points, with a search for the band edges over many further k-points): 12 s on 16 vCPUs (AMD EPYC).", "Together these used 27 vCPU-minutes."]}}